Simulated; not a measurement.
{"formula": "Er4I5", "space_group": "C2/m", "property": "Bader charges", "method": {"name": "r²SCAN+rVV10, with Bader's analysis of the density", "program": "our DFT code", "known_error": "In our tests on ten compounds of lanthanides with 4f in the core, our DFT code's charge on the lanthanide was 0.03 to 0.08 e higher than VASP's, and no other element's differed by more."}, "notes": ["Sites are numbered by element in the order of the structure's list, and are given only where an element's atoms differ by 0.05 e or more.", "A Bader charge is not an oxidation state: in a salt it's usually smaller, and in an alloy it also counts how the atoms share the space.", "Our own script averages the atoms' charges, and gives any maximum of the density on a bond between two like atoms of a non-metal or metalloid to those atoms.", "The values leave out spin–orbit coupling.", "The remaining notes are on the crystal's structure and ground state.", "Er is calculated as trivalent, with its 4f electrons held in the core, so their moment and levels are left out. Its PAW file is pslibrary's, regenerated with an added f projector that was set by agreement with VASP.", "Without a U, r²SCAN+rVV10 can turn an insulating oxide or halide with moments into a metal.", "The ground state's values with spin–orbit coupling are our DFT code's without it, plus the changes that VASP finds in r²SCAN, since our DFT code can't add it with our PAW files that hold 4f electrons in the core.", "r²SCAN+rVV10 can give a metal moments that are too large, or that the real one lacks, and can choose the wrong order."], "caution": "Some of these results are doubtful; see the notes after them.", "values": {"mean_charges_e": null}, "structure": {"cell": {"a": 18.385, "b": 3.911, "c": 8.506, "beta": 103.34}, "sites": [["Er", "4i", 0.134, 0, 0.5646], ["Er", "4i", 0.4972, 0, 0.6974], ["I", "2a", 0, 0, 0], ["I", "4i", 0.3233, 0, 0.6785], ["I", "4i", 0.3337, 0, 0.1514]], "relaxed_in": "r²SCAN+rVV10", "starting_structure": "a calculated one from the Materials Project"}, "ground_state": {"method": "r²SCAN+rVV10", "program": "our DFT code", "energy_above_hull_meV_per_atom": 62, "magnetic_order_without_4f_moments": "antiferromagnetic", "kind_of_order_is_decided_in_this_method": false}, "notes_on_the_results": {"notes": ["A run for this analysis departs from the ground state's: a moment differs by 0.22 μB. So one of the two isn't converged, or they are in different states. For that reason its figures, which follow, don't count as the crystal's values.", "Bader charges, in e, as each element's mean: Er +0.93 and I −0.75.", "Where an element's atoms differ, their charges by site are: Er1 +1.23, Er2 +0.63, I1 −0.79, I2 −0.75 and I3 −0.71.", "The atoms' regions have mean volumes, in Å³, of: Er 23.2 and I 40.9.", "The remaining notes are on the crystal's structure and ground state.", "Started from a learned potential's guess instead, DFT relaxes the crystal into another form, with space group C2/m and 36.71 Å³ per atom, which is 10 meV per atom lower.", "Another structure of this formula, one from the Materials Project in space group C2/m too but 10% larger in volume, lies 10 meV per atom below the crystal.", "The magnetic order is undecided, since the lowest states are too close to rank with confidence."]}, "run_times": {"this_property": ["Our DFT code, r²SCAN+rVV10 single point with Bader charges, 2 runs (18 atoms, 196 k-points, spin-polarised): 3.7 to 8.0 min each on 16 vCPUs (AMD EPYC)."]}}